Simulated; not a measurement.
{"formula": "RbLiPb2Cl6", "space_group": "R3", "property": "effective masses", "method": {"name": "r²SCAN+rVV10 without spin–orbit coupling or phonons, as the bare bands' conductivity masses, averaged over each edge's carriers at 300 K", "program": "The DFT code and BoltzTraP2 26.3.1", "known_error": "Without spin–orbit coupling, masses in compounds of Tl, Pb, Bi, Po or At can be far off, and in our tests on two lead chalcogenides were about four times the measured ones or more."}, "notes": ["A carrier's mass is the harmonic mean over directions.", "The distance to the next band is the least at one k-point, among the states within 0.1 eV of the edge.", "Spin–orbit coupling on its heavy atoms can change the masses markedly.", "Coordinates of k are in the reciprocal axes of the conventional cell.", "The remaining notes are on the crystal's structure and ground state.", "Without spin–orbit coupling, the gap in r²SCAN+rVV10 of a halide of Tl or Pb is typically about 10% too narrow.", "With spin–orbit coupling a gap in r²SCAN+rVV10 is usually too narrow, so it needn't be nearer the real one than the gap without."], "structure": {"cell": {"a": 7.301, "c": 19.264}, "sites": [["Rb", "3a", 0, 0, 0], ["Li", "3a", 0, 0, 0.4752], ["Pb", "3a", 0, 0, 0.276], ["Pb", "3a", 0, 0, 0.7921], ["Cl", "9b", 0.0193, 0.3223, 0.5448], ["Cl", "9b", 0.0348, 0.6118, 0.0501]], "relaxed_in": "r²SCAN+rVV10", "starting_structure": "a calculated one from the Alexandria database"}, "values": {"electron_mass_mₑ": 1.0, "electron_masses_by_direction_mₑ": {"in the ab plane": 1.1, "along c": 0.9}, "electron_density_of_states_mass_mₑ": 3.3, "effective_density_of_conduction_states_at_300_K_per_cm3": 1.5e+20, "conduction_bottom_at": "near k = (0.22, −0.17, 0.54)", "distance_to_the_next_conduction_band_eV": 0.13, "hole_mass_mₑ": 0.87, "hole_masses_by_direction_mₑ": {"in the ab plane": 0.89, "along c": 0.84}, "hole_density_of_states_mass_mₑ": 0.83, "effective_density_of_valence_states_at_300_K_per_cm3": 1.9e+19, "valence_top_at": "Γ", "distance_to_the_next_valence_band_eV": 0.99}, "ground_state": {"method": "r²SCAN+rVV10", "program": "dft", "energy_above_hull_meV_per_atom": 92, "magnetic_order": "none"}, "run_times": {"this_property": ["r²SCAN+rVV10 single point with band energies, 5 runs (10 atoms, 50 k-points): from 10 s (bands at 40 k-points) to 34 s (bands at 268 k-points) on 16 vCPUs (Intel Xeon), summing to 1.9 min.", "r²SCAN+rVV10 single point with band energies, 2 runs (10 atoms, 50 k-points): 10 s (bands at 1 k-point) and 11 s (bands at 3 k-points) on 4 vCPUs (Intel Xeon).", "BoltzTraP2, band interpolation and Boltzmann transport (10 atoms, 4 bands, 553 irreducible k-points): 19 s on 4 vCPUs (AMD EPYC).", "Together these used 34 vCPU-minutes."]}}